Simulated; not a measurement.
{"formula": "BaPd12B6", "space_group": "R-3m", "property": "electric field gradients and quadrupole couplings", "method": {"name": "r²SCAN", "program": "our DFT code", "known_error": "In our tests on 74 crystals, 83 quadrupole couplings of various elements lay typically 10% from the measured ones, and within 25% four times in five, though small ones can be far off."}, "notes": ["The gradients are for atoms at rest. Vzz is the tensor's principal value of largest size. A coupling is the size of eQVzz/h, for the isotope's tabulated quadrupole moment Q (Stone, IAEA, INDC(NDS)-0833, 2021). A site's number counts its element's sites in the structure's order."], "caution": "Some of these results are doubtful; see the notes after them.", "values": {"sites": {"Ba": {"Vzz_1e21_V_per_m2": -1.09, "asymmetry": 0.0, "isotope": "137Ba", "quadrupole_coupling_size_MHz": 6.19, "highest_NQR_line_MHz": 3.1}, "Pd1": {"Vzz_1e21_V_per_m2": 6.11, "asymmetry": 0.49, "isotope": "105Pd", "quadrupole_coupling_size_MHz": 97.4, "highest_NQR_line_MHz": 28.0}, "Pd2": {"Vzz_1e21_V_per_m2": 7.23, "asymmetry": 0.7, "isotope": "105Pd", "quadrupole_coupling_size_MHz": 115, "highest_NQR_line_MHz": 32.1}, "B": {"Vzz_1e21_V_per_m2": 0.84, "asymmetry": 0.2, "Vzz_axis": "at 58° to its shortest bond (to Pd)", "isotope": "11B", "quadrupole_coupling_size_MHz": 0.821, "highest_NQR_line_MHz": 0.414}}}, "structure": {"cell": {"a": 10.603, "c": 8.108}, "sites": [["Ba", "3a", 0, 0, 0], ["Pd", "18g", 0.3708, 0, 0.5], ["Pd", "18h", 0.0921, 0.9079, 0.3704], ["B", "18h", 0.134, 0.866, 0.6374]], "relaxed_in": "r²SCAN", "starting_structure": "a guess, made by putting other elements into another crystal's structure, and relaxing or resizing it with learned potentials"}, "ground_state": {"method": "r²SCAN", "program": "our DFT code", "energy_above_hull_meV_per_atom": 64, "magnetic_order": "none"}, "notes_on_the_results": {"notes": ["By Löwdin's projections, B's p orbital along the axis of Vzz holds 0.73 electrons, and the two across it 0.85 each on average. These counts move charge from anions to cations, so they compare only between sites with like neighbours, and to about 0.03 electron. In our tests an imbalance of under 0.2 electron followed the gradient poorly.", "The gradient at Pd1 and Pd2 is what is left of large parts that cancel. In our repeats of gradients over 0.3 × 10²¹ V/m² that passed our other checks, our DFT code's and VASP's sizes differed by over a quarter at 3 of 36 sites of Pd and 12 of 55 of Pt.", "At Ba, Pd1 and Pd2, a coarser mesh of k-points may change the gradient by up to a quarter, or by 0.04 × 10²¹ V/m² where it is small."]}, "run_times": {"this_property": ["Our DFT code, r²SCAN single point with electric field gradients, 2 runs (19 atoms): 18 s (350 k-points) and 29 s (800 k-points) on 16 vCPUs (Intel Xeon).", "Our DFT code, r²SCAN single point (19 atoms, 350 k-points): 18 s on 16 vCPUs (Intel Xeon).", "Together these used 17 vCPU-minutes."]}}